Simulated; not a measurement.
{"formula": "BaLaAgTe3", "space_group": "P2_1/m", "property": "electric field gradients and quadrupole couplings", "method": {"name": "r²SCAN+rVV10", "program": "dft", "known_error": "In our tests on 74 crystals, 83 quadrupole couplings of various elements lay typically 10% from the measured ones, and within 25% four times in five, though small ones can be far off."}, "notes": ["The gradients are for atoms at rest. Vzz is the tensor's principal value of largest size. A coupling is the size of eQVzz/h, for the isotope's tabulated quadrupole moment Q (Stone, IAEA, INDC(NDS)-0833, 2021). A site's number counts its element's sites in the structure's order.", "Spin–orbit coupling is left out, which can move the gradients at and beside Te. In our tests it moved some heavy elements' by next to nothing, and Bi's in Bi₂Se₃ by over half.", "The remaining notes are on the crystal's structure and ground state.", "r²SCAN+rVV10 puts Cu's and Ag's filled d levels too high, so such a compound's gap is typically 0.6 to 1.1 eV too narrow, and can close.", "With spin–orbit coupling a gap in r²SCAN+rVV10 is usually too narrow, so it needn't be nearer the real one than the gap without."], "values": {"sites": {"Ag": {"Vzz_1e21_V_per_m2": 2.02, "asymmetry": 0.01}, "Ba": {"Vzz_1e21_V_per_m2": -2.52, "asymmetry": 0.6, "isotope": "137Ba", "quadrupole_coupling_size_MHz": 14.4, "highest_NQR_line_MHz": 7.6}, "La": {"Vzz_1e21_V_per_m2": -2.06, "asymmetry": 0.59, "Vzz_axis": "along c", "isotope": "139La", "quadrupole_coupling_size_MHz": 10.3, "highest_NQR_line_MHz": 2.12}, "Te1": {"Vzz_1e21_V_per_m2": 13.5, "asymmetry": 0.02}, "Te2": {"Vzz_1e21_V_per_m2": -3.14, "asymmetry": 0.37}, "Te3": {"Vzz_1e21_V_per_m2": -19.9, "asymmetry": 0.63}}}, "structure": {"cell": {"a": 9.492, "b": 4.59, "c": 10.099, "beta": 103.83}, "sites": [["Ag", "2e", 0.0801, 0.25, 0.0812], ["Ba", "2e", 0.1893, 0.25, 0.7418], ["La", "2e", 0.6763, 0.25, 0.6649], ["Te", "2e", 0.0978, 0.25, 0.3683], ["Te", "2e", 0.5616, 0.25, 0.3337], ["Te", "2e", 0.766, 0.25, 0.9876]], "relaxed_in": "r²SCAN+rVV10", "starting_structure": "a calculated one from the Alexandria database"}, "ground_state": {"method": "r²SCAN+rVV10", "program": "dft", "energy_above_hull_meV_per_atom": 24, "magnetic_order": "none"}, "notes_on_the_results": {"notes": ["The remaining notes are on the crystal's structure and ground state.", "The crystal lies 24 meV per atom above another structure of this formula, one built by analogy with a form of BaYAgTe₃, in space group Cmcm."]}, "run_times": {"this_property": ["r²SCAN+rVV10 single point with electric field gradients (12 atoms, 90 k-points): 13 s on 16 vCPUs (AMD EPYC)."]}}